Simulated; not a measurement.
{"formula": "GaAs", "space_group": "F-43m", "property": "point defect", "of": {"defect": "Al on Ga's site"}, "method": {"name": "r²SCAN supercell at one k-point, searched from several starting structures in PBEsol, corrected for its size, and set against HSE06's band edges, with the energies of the states that are stable or nearly so from a larger supercell of 128 atoms", "program": "VASP 6.6.1, with our DFT code for the band edges and the permittivity, and pydefect 0.10.1 for the correction", "known_error": "This sort of defect wasn't checked systematically, but donors' levels deeper than 0.1 eV were 0.4 eV from measured ones on average, and anion vacancies' 0.6 eV; formation energies were 0.5 eV off for Schottky and Frenkel pairs, nearly all in halides, and a like calculation of neutral oxygen vacancies was 0.8 eV off; those tests had no larger supercell."}, "notes": ["An electron that might trap itself beside it wasn't sought. Only the nearest neighbours are listed, so longer bonds may be left out."], "structure": {"cell": {"a": 5.666}, "sites": [["Ga", "4a", 0, 0, 0], ["As", "4c", 0.25, 0.25, 0.25]], "relaxed_in": "r²SCAN", "starting_structure": "a measured one from the Crystallography Open Database"}, "values": {"host_band_gap_eV": 1.35, "stable_charges": [0], "transition_levels": [], "formation_energy_with_fermi_level_at_valence_band_top_eV": {"0": 0.03}, "formation_energy_with_fermi_level_in_mid_gap_eV": 0.03, "growth_for_these_energies": {"favours_the_defect": "most", "chemical_potentials_from_elements_at_0_K_eV": {"Al": -0.34, "Ga": 0.0}, "in_equilibrium_with": ["solid AlAs from the Materials Project"]}}, "ground_state": {"method": "r²SCAN", "program": "our DFT code", "energy_above_hull_meV_per_atom": 0, "magnetic_order": "none"}, "notes_on_the_results": {"notes": ["Charges from +2 to −2 were calculated, in a supercell of 54 atoms whose images lie 12.0 Å apart. There, at one mean-value k-point, away from Γ, VASP relaxed 14 defect structures with PBEsol, and then, with r²SCAN, the best at each charge that the defect held. A relaxation stops, often at its first step in the second functional, once it is predicted to gain under 4 meV more in the first or 8 meV in the second, and that gain is counted. One that runs out of steps may have up to 50 meV left. The size correction (after Kumagai and Oba) uses a static permittivity of 13.6.", "Aligned by the mean electrostatic potential, HSE06's valence-band top lies 0.16 eV below r²SCAN's, and its conduction-band bottom 0.25 eV above r²SCAN's, whose gap is 0.94 eV with the supercell's settings. Unless it is said below, a deep level stays put while those edges move, so its depth changes by that edge's shift.", "With r²SCAN, VASP also relaxed the states that are stable or nearly so in a larger supercell, of 128 atoms whose images lie 16.0 Å apart, and corrected them likewise. That changed their energies by −0.01 eV at 0. The results include those changes, while the structures and any other state's energy are the first cell's. Counting from the valence-band top, the first cell alone gave no level in the gap.", "The defect is neutral at every Fermi level, with no level in the gap.", "At a charge of 0, it has 4 As at 2.45 Å, where Ga had 4 As at 2.45 Å.", "The functionals r²SCAN, HSE06 and DD-RSH-CAM agree that this defect stays neutral, with no donor or acceptor level. These results aren't independent: each hybrid starts from r²SCAN's structures and spins and tries no other charge, and r²SCAN takes HSE06's band edges.", "Across a series of dopants on Ga's site in this crystal, r²SCAN, HSE06 and DD-RSH-CAM mostly agree on the trend of the levels that all three give as values. Among 19 dopants, 142 pairs of those levels have the same charges and lie at least 5% of the gap apart in some functional, and all three put 128 of these pairs in the same order. That leaves out any level that one of them doesn't settle, on which they may agree less. On whether a dopant can turn positive, negative, both or neither anywhere in the gap, they agree for 26 of the 29 whose stable charges all three give.", "The remaining notes are on the crystal's structure and ground state.", "At its size, the gap in r²SCAN is typically 20 to 40% too narrow, by our tests, and can be under half the real one."]}, "run_times": {"this_property": ["Our DFT code, r²SCAN single point (2 atoms, 6×6×6 k-mesh): 3 s on 4 vCPUs (AMD EPYC).", "Our DFT code, HSE06 single point with band energies (2 atoms, 7×7×7 k-mesh, bands at 1 k-point): 8 s on 16 vCPUs (AMD EPYC).", "Our DFT code, r²SCAN single point with band energies (2 atoms, 7×7×7 k-mesh, bands at 4 k-points): 4 s on 4 vCPUs (AMD EPYC).", "Our DFT code, r²SCAN DFPT Γ-point phonons, permittivity and Born charges with their ground state (2 atoms, 8×8×8 k-mesh, further k-points of its own for the field's response): 16 s on 4 vCPUs (Intel Xeon).", "pydefect, finite-size charge corrections, 11 runs: 2 s each on 4 vCPUs, summing to 22 s.", "Its runs, timed or not, include those on the perfect crystal, and any on an element, but not those behind its hull of competing phases."]}}